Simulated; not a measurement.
{"formula": "Nb2RhIrSn2", "space_group": "Pm", "property": "electric field gradients and quadrupole couplings", "method": {"name": "r²SCAN", "program": "dft", "known_error": "These runs use's own PAW data, which differ from the ground state's."}, "notes": ["The gradients are for atoms at rest. Vzz is the tensor's principal value of largest size. A coupling is the size of eQVzz/h, for the isotope's tabulated quadrupole moment Q (Stone, IAEA, INDC(NDS)-0833, 2021). A site's number counts its element's sites in the structure's order.", "Spin–orbit coupling is left out, which can move the gradients at and beside Ir and Sn. In our tests it moved some heavy elements' by next to nothing, and Bi's in Bi₂Se₃ by over half.", "The remaining notes are on the crystal's structure and ground state.", "In an intermetallic compound, boride, carbide or silicide of a transition metal, the gap in r²SCAN can be too wide as well as too narrow."], "caution": "Some of these results are doubtful; see the notes after them.", "values": {"sites": {"Nb1": {"Vzz_1e21_V_per_m2": 1.21, "asymmetry": 0.13, "isotope": "93Nb", "quadrupole_coupling_size_MHz": 9.39, "highest_NQR_line_MHz": 1.56}, "Nb2": {"Vzz_1e21_V_per_m2": 1.27, "asymmetry": 0.25, "isotope": "93Nb", "quadrupole_coupling_size_MHz": 9.8, "highest_NQR_line_MHz": 1.62}, "Nb3": {"Vzz_1e21_V_per_m2": 1.41, "asymmetry": 0.96, "isotope": "93Nb", "quadrupole_coupling_size_MHz": 10.9, "highest_NQR_line_MHz": 1.67}, "Nb4": {"Vzz_1e21_V_per_m2": 0.179, "asymmetry": 0.1, "isotope": "93Nb", "quadrupole_coupling_size_MHz": 1.38, "highest_NQR_line_MHz": 0.23}, "Nb5": {"Vzz_1e21_V_per_m2": -1.44, "asymmetry": 0.97, "isotope": "93Nb", "quadrupole_coupling_size_MHz": 11.2, "highest_NQR_line_MHz": 1.71}, "Nb6": {"Vzz_1e21_V_per_m2": -1.28, "asymmetry": 0.08, "isotope": "93Nb", "quadrupole_coupling_size_MHz": 9.92, "highest_NQR_line_MHz": 1.65}, "Nb7": {"Vzz_1e21_V_per_m2": 1.17, "asymmetry": 0.13, "isotope": "93Nb", "quadrupole_coupling_size_MHz": 9.08, "highest_NQR_line_MHz": 1.51}, "Nb8": {"Vzz_1e21_V_per_m2": 1.39, "asymmetry": 0.89, "isotope": "93Nb", "quadrupole_coupling_size_MHz": 10.7, "highest_NQR_line_MHz": 1.67}, "Rh1": {"Vzz_1e21_V_per_m2": -0.25, "asymmetry": 0.74}, "Rh2": {"Vzz_1e21_V_per_m2": 0.34, "asymmetry": 0.32}, "Rh3": {"Vzz_1e21_V_per_m2": 0.37, "asymmetry": 0.59}, "Rh4": {"Vzz_1e21_V_per_m2": -0.157, "asymmetry": 0.72}, "Ir1": {"Vzz_1e21_V_per_m2": 1.01, "asymmetry": 0.66, "Vzz_axis": "along its bonds to Nb and Sn", "isotope": "191Ir", "quadrupole_coupling_size_MHz": 19.9, "highest_NQR_line_MHz": 10.6}, "Ir2": {"Vzz_1e21_V_per_m2": -0.91, "asymmetry": 0.34, "Vzz_axis": "at 34° to its shortest bond (to Nb)", "isotope": "191Ir", "quadrupole_coupling_size_MHz": 17.9, "highest_NQR_line_MHz": 9.12}, "Ir3": {"Vzz_1e21_V_per_m2": -0.8, "asymmetry": 0.58, "Vzz_axis": "at 49° to its shortest bond (to Nb)", "isotope": "191Ir", "quadrupole_coupling_size_MHz": 15.8, "highest_NQR_line_MHz": 8.3}, "Ir4": {"Vzz_1e21_V_per_m2": 0.75, "asymmetry": 0.8, "Vzz_axis": "along its bonds to Nb and Sn", "isotope": "191Ir", "quadrupole_coupling_size_MHz": 14.7, "highest_NQR_line_MHz": 8.11}, "Sn1": {"Vzz_1e21_V_per_m2": 1.65, "asymmetry": 0.81}, "Sn2": {"Vzz_1e21_V_per_m2": 1.01, "asymmetry": 0.32}, "Sn3": {"Vzz_1e21_V_per_m2": -1.21, "asymmetry": 0.07}, "Sn4": {"Vzz_1e21_V_per_m2": -1.68, "asymmetry": 0.77}, "Sn5": {"Vzz_1e21_V_per_m2": 0.45, "asymmetry": 0.1}, "Sn6": {"Vzz_1e21_V_per_m2": 1.71, "asymmetry": 0.89}, "Sn7": {"Vzz_1e21_V_per_m2": 1.56, "asymmetry": 0.36}, "Sn8": {"Vzz_1e21_V_per_m2": 1.15, "asymmetry": 0.3}}}, "structure": {"cell": {"a": 7.575, "b": 4.373, "c": 14.502, "beta": 100.02}, "sites": [["Nb", "1a", 0, 0, 0], ["Nb", "1a", 0.2492, 0, 0.7493], ["Nb", "1a", 0.4988, 0, 0.4987], ["Nb", "1a", 0.7495, 0, 0.2492], ["Nb", "1b", 0.0013, 0.5, 0.4998], ["Nb", "1b", 0.2508, 0.5, 0.2499], ["Nb", "1b", 0.5007, 0.5, 1], ["Nb", "1b", 0.7512, 0.5, 0.7497], ["Rh", "1a", 0.0626, 0, 0.1874], ["Rh", "1a", 0.5628, 0, 0.6868], ["Rh", "1a", 0.8125, 0, 0.4366], ["Rh", "1b", 0.563, 0.5, 0.1875], ["Ir", "1a", 0.3129, 0, 0.9373], ["Ir", "1b", 0.0624, 0.5, 0.6868], ["Ir", "1b", 0.3125, 0.5, 0.4366], ["Ir", "1b", 0.8128, 0.5, 0.9374], ["Sn", "1a", 0.1216, 0, 0.3734], ["Sn", "1a", 0.3755, 0, 0.1262], ["Sn", "1a", 0.6245, 0, 0.8731], ["Sn", "1a", 0.8715, 0, 0.623], ["Sn", "1b", 0.1256, 0.5, 0.8748], ["Sn", "1b", 0.3786, 0.5, 0.6254], ["Sn", "1b", 0.6281, 0.5, 0.3743], ["Sn", "1b", 0.8759, 0.5, 0.1263]], "relaxed_in": "r²SCAN", "starting_structure": "a calculated one from the Open Quantum Materials Database"}, "ground_state": {"method": "r²SCAN", "program": "dft", "energy_above_hull_meV_per_atom": 0, "magnetic_order": "none"}, "notes_on_the_results": {"notes": ["By Löwdin's projections in the DFT code, Ir1's d orbitals hold 8.00 electrons, and dxy + dx²−y² − (dxz + dyz)/2 − dz² is 0.00, with z along the axis of Vzz; Ir2's d orbitals hold 8.00 electrons, and dxy + dx²−y² − (dxz + dyz)/2 − dz² is 0.00, with z along the axis of Vzz; Ir3's d orbitals hold 7.99 electrons, and dxy + dx²−y² − (dxz + dyz)/2 − dz² is −0.01, with z along the axis of Vzz. These counts move charge from anions to cations, so they compare only between sites with like neighbours, and to about 0.03 electron. A positive imbalance makes Vzz more positive, but uneven p orbitals, which aren't counted, often outweigh it.", "The gradient at Ir1, Ir2, Ir3 and Ir4 is less sure than the known error says.", "Where the asymmetry is near 1, Vzz's sign and axis say little."]}, "run_times": {"this_property": ["r²SCAN single point with electric field gradients (24 atoms, 80 k-points): 3.2 min on 4 vCPUs (Intel Xeon).", "r²SCAN single point (24 atoms, 80 k-points): 52 s on 16 vCPUs (AMD EPYC).", "Together these used 27 vCPU-minutes."]}}